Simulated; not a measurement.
{"formula": "K2LaTa5O15", "space_group": "P4/mbm", "property": "spin–orbit splittings at the band edges", "method": {"name": "r²SCAN with spin–orbit coupling", "program": "dft", "known_error": "In our tests on 11 semiconductors with no atom heavier than tellurium, r²SCAN's split-off energies were typically 5% under the measured ones (in Carrier and Wei, arXiv:cond-mat/0403409), while its gaps are usually too narrow, and its spin splittings have had only one test against measurement (Sakano et al., arXiv:1205.3005)."}, "notes": ["The bands, and so the gap, were made self-consistent with spin–orbit coupling, with no atom moved.", "The crystal has an inversion, which with time reversal keeps every level twofold, so no band's spins are split.", "Coordinates of k are in the reciprocal axes of the conventional cell.", "The remaining notes are on the crystal's structure and ground state.", "In a wide-gap oxide of Ti, V, Nb, Ta, Mo or W, the gap in r²SCAN is typically 0 to 15% below the measured edge of absorption, by our tests."], "values": {"r²SCAN_gap_without_the_coupling_eV": 3.1, "r²SCAN_gap_with_the_coupling_eV": 3.07, "valence_top_at": "near k = (0.33, 0.33, 0.5)", "conduction_bottom_at": "Γ", "valence_spin_splitting_meV": 0, "valence_spin_splitting_coefficient_α_eV_Å": 0, "conduction_spin_splitting_meV": 0, "conduction_spin_splitting_coefficient_α_eV_Å": 0}, "structure": {"cell": {"a": 12.606, "c": 3.921}, "sites": [["K", "4g", 0.1696, 0.6696, 0], ["La", "2a", 0, 0, 0], ["Ta", "2c", 0, 0.5, 0.5], ["Ta", "8j", 0.0765, 0.2144, 0.5], ["O", "2d", 0, 0.5, 0], ["O", "4h", 0.2838, 0.7838, 0.5], ["O", "8i", 0.0776, 0.1947, 0], ["O", "8j", 0.0019, 0.6571, 0.5], ["O", "8j", 0.0615, 0.8667, 0.5]], "relaxed_in": "r²SCAN", "starting_structure": "a calculated one from the Materials Project"}, "ground_state": {"method": "r²SCAN", "program": "dft", "energy_above_hull_meV_per_atom": 0, "magnetic_order": "none"}, "notes_on_the_results": {"notes": ["Without the coupling, neither edge is a threefold level that lies clear of the other bands, so no split-off energy is given."]}, "run_times": {"this_property": ["r²SCAN+SOC single point with band energies (46 atoms, 16 k-points, with a search for the band edges over many further k-points): 43 s on 16 vCPUs (AMD EPYC)."]}}